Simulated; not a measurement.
{"material": "amorphous SiO₂/largely crystalline HfO₂ with an oxide layer of 50% La and 50% Zr, at 3.6×10¹⁴ cations/cm²", "family": "thinner and thicker dipole layers between amorphous silica and largely crystalline hafnia", "design": {"dopant": "La", "codopant": "Zr", "share": 50, "cations": 4}, "added_cations_1e14_per_cm2": {"La": 1.81, "Zr": 1.81}, "method": "Learned potentials made this structure. NEP89 quenched the two films, and PET-MAD relaxed them, and then, with every mass set to 25 u, melted the middle of the stack at 5000 K, held it at 3200 K for 4.5 ps, cooled it to 1400 K in 9 ps and then to 100 K, and relaxed it. r²SCAN at 500 eV (PAW, Γ point, dipole correction) then relaxed it for up to 12 steps, towards 0.12 eV/Å. Atoms tagged 0 stayed where the potentials put them, and those tagged 2 moved as one body. The undoped stacks' and crystalline oxides' values were calculated beforehand in the DFT code, with the same PAW files. A threshold shift is the vacuum step of a blank, which is the same stack with a layer of HfO₂, less this stack's. The blank's layer has as many cations as this one. What HSE06 adds to the blank is taken from a blank with eight. No cell was tested for whether bonds still join the silica to the hafnia.", "check_against_measurements": "At this dose the method failed its check. With La, Al and Y, mean shifts from the blank were 0.165 V off, where predicting no shift gives 0.166, though the three came out in the measured order. From the stack with no layer, which wasn't the check's zero, they were 0.05 V off. The measured values were interpolated or scaled from other doses, and the other elements and quantities are unchecked at this one. Measured with La alone, in other stacks: −55 mV for each 10¹⁴/cm² (Suarez-Segovia et al., IEEE Electron Device Letters), and −0.35 V from a cap of unknown dose (Sato et al., VLSI Symposium 2008). No measured shift was compared for Zr.", "limits": "There is no silicon channel, gate metal or fixed charge, and the layer was put at the interface by hand. The potentials have no explicit long-range electrostatics. PET-MAD's energies favour large dipoles more than r²SCAN's do, so it probably exaggerates differences between layers. The slab's free faces can set its gap. The melt's height is fixed by an assumed volume for each oxide, which the added thickness mostly repeats.", "note": "This is one small glass. Its step scatters from glass to glass by 0.6 to 1.2 V, depending on the layer, so only the mean of many is a prediction. A state's shares are as the DFT code divides it among the atoms, and another division would give other shares.", "zero_of_the_shifts": "The blank only adds HfO₂ to HfO₂, which should shift nothing, yet its vacuum step lies 0.21 ± 0.05 V from that of the stack with no layer, for an unknown cause. So the zero of these shifts is unsure by about that much, and those from the blank were mostly more negative than the measured ones.", "threshold_shift_of_all_cells_V": {"mean": -0.257, "standard_error": 0.071, "cells": 127, "mean_from_the_stack_with_no_layer": -0.046}, "r2SCAN": {"vacuum_step_hafnia_less_silica_eV": -0.965, "slab_gap_eV": 3.899, "highest_filled_state_shares": {"O": 0.95, "Si": 0.0, "Hf": 0.05, "Zr": 0.0, "La": 0.0}, "lowest_empty_state_shares": {"O": 0.37, "Si": 0.03, "Hf": 0.05, "Zr": 0.52, "La": 0.03}, "threshold_shift_V": -1.352, "largest_force_left_eV_per_angstrom": 0.071, "dopants": {"La": {"effective_coordination_number": 5.37, "oxygen_bond_angstrom": 2.407, "share_of_its_oxygens_on_Si": 0.6, "share_of_its_oxygens_on_Hf": 0.6}, "Zr": {"effective_coordination_number": 5.67, "oxygen_bond_angstrom": 2.096, "share_of_its_oxygens_on_Si": 0.33, "share_of_its_oxygens_on_Hf": 0.83}}, "Si_O_Si_bridges": 42, "oxygens_on_one_Si": 12, "O_O_bonds": 0}, "structure_from_the_learned_potentials": {"cell_angstrom": [10.5, 10.5, 28.0], "elements": "O O Si O Si O O O O O Si Si O O O O O O O Si O O Si O O O O O Si O O O O Si O Si O Si O O Si O O O Si O O O Si O Si Si Si Si Si O O O O O O O O O Si Si Si Si O Si O Si Hf O O O Hf Hf O O O O O O Hf Hf O O O O O O O O O O O O O O O Hf Hf O O Hf Hf O O Hf Hf O O O Hf O O Hf Hf Hf O Hf O O O O O Hf O O Hf Hf O Hf O O O O Hf Hf O O Hf Hf Zr La Zr O La O O O O O O", "tags": "00010011011110000011101100110101000001010110010010111111110011111000000011221221212122212111122122222211211112222122112211212112221121111212111211111111111", "positions_angstrom": [[3.497, 2.172, 6.334], [4.709, 10.22, 8.66], [0.591, 2.062, 8.695], [7.56, 2.599, 9.416], [2.102, 1.363, 6.344], [1.678, 7.81, 5.236], [0.623, 2.123, 10.246], [3.34, 2.964, 10.928], [9.574, 1.588, 8.352], [8.397, 0.266, 10.529], [7.095, 4.076, 9.846], [8.693, 5.896, 11.877], [5.7, 3.835, 10.623], [1.025, 2.388, 5.678], [9.637, 4.157, 6.426], [4.038, 8.484, 5.888], [7.383, 0.137, 8.303], [5.687, 0.768, 6.494], [4.351, 6.736, 10.998], [4.392, 3.41, 9.764], [9.53, 6.719, 10.737], [10.448, 8.305, 8.969], [4.556, 10.048, 10.312], [8.218, 4.652, 10.852], [1.365, 6.654, 7.616], [8.922, 6.267, 8.047], [7.909, 8.254, 9.511], [2.206, 7.175, 9.756], [2.509, 8.99, 5.994], [1.717, 1.412, 12.284], [2.26, 10.498, 5.468], [4.339, 0.798, 11.332], [4.19, 7.248, 8.264], [8.236, 1.189, 9.171], [9.948, 6.637, 5.701], [6.011, 10.142, 7.635], [7.526, 5.428, 6.007], [3.65, 6.405, 9.541], [5.747, 3.474, 6.408], [3.359, 9.084, 10.836], [4.978, 2.168, 6.948], [1.023, 4.064, 11.986], [7.339, 6.331, 12.583], [4.911, 2.234, 8.591], [9.001, 5.64, 6.555], [1.368, 1.48, 15.309], [5.216, 6.1, 6.368], [1.629, 1.094, 7.892], [3.299, 1.794, 12.085], [0.963, 3.523, 8.055], [3.488, 7.831, 11.915], [9.202, 7.311, 9.27], [7.574, 9.3, 10.697], [2.634, 2.494, 14.964], [0.205, 0.425, 15.707], [3.742, 4.811, 9.175], [4.068, 8.491, 13.311], [3.636, 2.068, 13.67], [6.573, 4.87, 8.461], [2.074, 9.091, 7.546], [9.699, 2.176, 12.483], [5.982, 9.458, 10.744], [9.862, 6.015, 13.151], [3.541, 2.381, 16.312], [0.579, 2.532, 11.795], [6.244, 4.941, 6.854], [4.938, 7.596, 6.896], [1.471, 7.997, 8.542], [6.199, 8.6, 7.168], [1.042, 6.544, 6.017], [1.518, 5.007, 5.733], [0.704, 3.779, 6.453], [10.082, 9.042, 18.663], [4.62, 2.5, 18.704], [6.465, 6.461, 20.949], [9.965, 3.938, 20.759], [6.448, 3.651, 18.565], [8.215, 5.346, 21.241], [8.211, 9.225, 22.695], [10.178, 0.022, 17.212], [6.465, 3.937, 20.757], [8.153, 4.997, 19.106], [2.964, 6.461, 20.951], [1.163, 7.756, 18.921], [4.714, 5.347, 21.241], [1.213, 0.098, 21.227], [8.218, 6.786, 22.761], [8.207, 10.363, 18.978], [9.964, 1.218, 20.941], [2.235, 6.969, 12.502], [10.029, 7.684, 16.974], [6.461, 2.192, 16.998], [4.488, 7.015, 15.394], [4.712, 9.226, 22.699], [4.715, 6.786, 22.764], [8.281, 6.42, 15.402], [6.462, 9.189, 20.746], [4.713, 3.972, 22.71], [9.965, 6.464, 20.939], [4.712, 1.53, 22.756], [9.965, 9.192, 20.744], [6.465, 7.936, 22.332], [3.017, 8.291, 15.206], [4.684, 7.828, 18.841], [2.964, 9.187, 20.745], [8.154, 6.294, 17.435], [10.086, 3.725, 18.688], [1.218, 2.672, 18.355], [6.467, 10.215, 17.011], [1.213, 5.346, 21.24], [9.965, 7.934, 22.326], [1.215, 3.972, 22.712], [1.214, 1.53, 22.758], [1.244, 5.101, 19.165], [2.964, 7.935, 22.332], [2.964, 1.213, 20.94], [8.019, 8.926, 12.173], [2.93, 9.067, 18.62], [9.964, 2.68, 22.339], [6.464, 2.679, 22.338], [4.637, 10.372, 18.997], [4.776, 1.028, 17.256], [8.213, 3.972, 22.714], [9.217, 1.086, 15.319], [2.963, 3.937, 20.756], [2.792, 7.621, 17.134], [10.01, 5.1, 17.218], [4.713, 0.097, 21.225], [1.21, 6.785, 22.761], [6.464, 1.214, 20.943], [8.123, 0.954, 17.172], [2.929, 3.661, 18.607], [8.214, 1.53, 22.76], [1.214, 6.312, 17.486], [1.322, 10.246, 19.136], [1.346, 6.848, 15.116], [0.594, 9.554, 14.854], [1.213, 9.225, 22.698], [9.806, 7.574, 14.97], [8.214, 0.1, 21.226], [8.292, 7.831, 18.828], [6.425, 5.036, 17.153], [6.5, 8.9, 18.605], [2.964, 2.679, 22.335], [1.337, 5.416, 13.372], [9.37, 0.053, 13.047], [4.724, 6.359, 17.414], [8.488, 2.54, 18.355], [6.556, 7.688, 14.132], [2.052, 3.963, 14.594], [6.491, 7.527, 17.098], [4.76, 5.018, 19.1], [3.495, 9.899, 16.541], [2.927, 5.111, 17.222], [8.487, 8.963, 14.633]]}, "structure_after_r2SCAN": {"cell_angstrom": [10.5, 10.5, 28.0], "elements": "O O Si O Si O O O O O Si Si O O O O O O O Si O O Si O O O O O Si O O O O Si O Si O Si O O Si O O O Si O O O Si O Si Si Si Si Si O O O O O O O O O Si Si Si Si O Si O Si Hf O O O Hf Hf O O O O O O Hf Hf O O O O O O O O O O O O O O O Hf Hf O O Hf Hf O O Hf Hf O O O Hf O O Hf Hf Hf O Hf O O O O O Hf O O Hf Hf O Hf O O O O Hf Hf O O Hf Hf Zr La Zr O La O O O O O O", "tags": "00010011011110000011101100110101000001010110010010111111110011111000000011221221212122212111122122222211211112222122112211212112221121111212111211111111111", "positions_angstrom": [[3.497, 2.172, 6.334], [4.709, 10.22, 8.66], [0.591, 2.062, 8.695], [7.517, 2.57, 9.397], [2.102, 1.363, 6.344], [1.678, 7.81, 5.236], [0.742, 1.938, 10.231], [3.456, 2.954, 10.96], [9.574, 1.588, 8.352], [8.42, 0.231, 10.502], [7.141, 4.071, 9.826], [8.938, 5.754, 11.801], [5.749, 3.882, 10.617], [1.025, 2.388, 5.678], [9.637, 4.157, 6.426], [4.038, 8.484, 5.888], [7.383, 0.137, 8.303], [5.687, 0.768, 6.494], [4.431, 6.671, 10.93], [4.448, 3.419, 9.757], [9.706, 6.634, 10.667], [10.448, 8.305, 8.969], [4.612, 9.993, 10.279], [8.364, 4.565, 10.756], [1.365, 6.654, 7.616], [8.922, 6.267, 8.047], [7.956, 8.188, 9.569], [2.217, 7.175, 9.762], [2.509, 8.99, 5.994], [1.913, 1.327, 12.266], [2.26, 10.498, 5.468], [4.509, 0.784, 11.222], [4.19, 7.248, 8.264], [8.236, 1.189, 9.171], [9.948, 6.637, 5.701], [6.011, 10.142, 7.635], [7.526, 5.428, 6.007], [3.647, 6.387, 9.515], [5.747, 3.474, 6.408], [3.431, 9.056, 10.886], [4.978, 2.168, 6.948], [1.151, 3.933, 11.846], [7.637, 6.255, 12.529], [4.911, 2.234, 8.591], [9.001, 5.64, 6.555], [1.778, 1.118, 15.169], [5.216, 6.1, 6.368], [1.629, 1.094, 7.892], [3.486, 1.718, 12.036], [0.963, 3.523, 8.055], [3.771, 7.812, 11.92], [9.243, 7.277, 9.269], [7.592, 9.274, 10.705], [2.96, 2.206, 14.863], [0.669, 0.0, 15.513], [3.731, 4.789, 9.164], [4.547, 8.436, 13.21], [3.969, 1.845, 13.583], [6.573, 4.87, 8.461], [2.074, 9.091, 7.546], [9.874, 2.0, 12.471], [6.006, 9.323, 10.643], [10.209, 5.816, 12.972], [3.884, 2.098, 16.204], [0.729, 2.392, 11.769], [6.244, 4.941, 6.854], [4.938, 7.596, 6.896], [1.471, 7.997, 8.542], [6.199, 8.6, 7.168], [1.042, 6.544, 6.017], [1.518, 5.007, 5.733], [0.704, 3.779, 6.453], [10.473, 8.532, 18.37], [5.046, 1.983, 18.463], [6.88, 5.918, 20.624], [10.38, 3.395, 20.434], [6.845, 3.166, 18.248], [8.63, 4.803, 20.916], [8.626, 8.682, 22.369], [10.568, -0.458, 16.958], [6.88, 3.394, 20.432], [8.551, 4.479, 18.79], [3.38, 5.918, 20.625], [1.559, 7.249, 18.667], [5.13, 4.804, 20.916], [1.628, -0.445, 20.901], [8.633, 6.243, 22.436], [8.587, 9.852, 18.646], [10.379, 0.675, 20.616], [2.574, 7.03, 12.735], [10.395, 7.209, 16.752], [6.847, 1.713, 16.692], [4.755, 6.585, 15.066], [5.127, 8.683, 22.373], [5.13, 6.242, 22.439], [8.64, 6.055, 15.143], [6.877, 8.646, 20.42], [5.128, 3.429, 22.385], [10.38, 5.92, 20.614], [5.128, 0.987, 22.43], [10.38, 8.649, 20.418], [6.881, 7.393, 22.006], [3.273, 7.918, 14.905], [5.066, 7.317, 18.49], [3.38, 8.644, 20.419], [8.538, 5.805, 17.152], [10.501, 3.221, 18.359], [1.624, 2.174, 18.016], [6.848, 9.739, 16.662], [1.629, 4.803, 20.914], [10.38, 7.391, 22.001], [1.63, 3.429, 22.386], [1.629, 0.987, 22.432], [1.651, 4.573, 18.84], [3.38, 7.392, 22.006], [3.379, 0.67, 20.614], [7.989, 8.963, 12.205], [3.324, 8.588, 18.311], [10.38, 2.136, 22.014], [6.879, 2.136, 22.012], [5.075, 9.857, 18.683], [5.168, 0.565, 16.986], [8.628, 3.429, 22.388], [9.706, 0.702, 15.089], [3.378, 3.394, 20.43], [3.104, 7.227, 16.808], [10.387, 4.621, 16.911], [5.128, -0.446, 20.9], [1.625, 6.242, 22.436], [6.879, 0.67, 20.618], [8.522, 0.468, 16.867], [3.349, 3.164, 18.248], [8.629, 0.987, 22.434], [1.587, 5.844, 17.208], [1.729, 9.744, 18.811], [1.614, 6.345, 14.98], [1.138, 9.145, 14.673], [1.628, 8.682, 22.372], [10.147, 7.193, 14.751], [8.629, -0.443, 20.9], [8.631, 7.317, 18.542], [6.816, 4.57, 16.836], [6.874, 8.412, 18.276], [3.379, 2.136, 22.01], [1.705, 5.172, 13.256], [9.715, -0.194, 12.863], [5.097, 5.877, 17.054], [8.895, 2.039, 18.033], [6.857, 7.558, 14.165], [2.32, 3.637, 14.408], [6.86, 7.075, 16.737], [5.159, 4.508, 18.754], [3.882, 9.513, 16.239], [3.317, 4.692, 16.913], [8.955, 8.685, 14.498]]}, "run_times": ["melt and quench of 2 cells with the learned potential PET-MAD, 64 runs (155 atoms): 3,767 to 5,596 s each on 4 vCPUs (AMD EPYC, Intel Xeon).", "r²SCAN relaxation, 128 runs (155 atoms): 109 to 782 s each on 16 vCPUs (AMD EPYC, Intel Xeon).", "HSE06 single point, 3 runs (155 atoms): 532 to 714 s each on 16 vCPUs (AMD EPYC, Intel Xeon)."]}